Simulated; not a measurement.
{"formula": "BeP2", "space_group": "C2/c", "property": "barrier to an ion's migration", "of": {"ion": "Be", "charge": 2, "mechanism": "interstitial", "path": "the easiest"}, "method": {"name": "HSE06 in a supercell, on paths from nudged elastic bands in the learned potential PET-MAD", "program": "The DFT code, with UPET 0.3.1 and ASE 3.30 for the paths", "known_error": "In our tests on 21 barriers of charged defects in insulators, nearly all of them vacancies, HSE06 missed the measured one by 0.16 eV on average and was too low in 17, where r²SCAN missed by 0.13 eV."}, "notes": ["The barrier is the least energy, above the lowest form of one isolated interstitial, at which the hops that were found join into an endless path. The energy to make the interstitial, its binding to other defects, and zero-point motion are left out.", "The potential's own values, the hops' lengths and the size corrections come from structures that the learned potential PET-MAD relaxed and DFT didn't. The potential was trained on r²SCAN, and has no notion of charge.", "Each energy has its own size correction, for the strain between the defect and its periodic copies, which the potential finds in a cell of 288 atoms.", "HSE06 samples the supercell's whole zone with one special k-point.", "Fixed settings of the search for hops, unless a run says otherwise: BFGS relaxes the defect's forms to 0.015 eV/Å or for 150 steps, whichever comes first. A band starts with 5 to 9 images between its ends, and has springs of 1 eV/Å² and the improved tangent. FIRE moves it to 0.3 eV/Å or for 25 steps, and then, with its top image climbing and looser limits for the others, to 0.04 eV/Å or for 80 steps. A band that passes a resting place is split there. A top image that hasn't settled is then moved on its own, by BFGS. A hop is given up if its ends relax to other places, if over 0.12 eV/Å is left on its top image, or if an atom jumps over 2.2 Å between images. In a larger cell BFGS relaxes each form and saddle to 0.01 eV/Å or for 110 steps, with a saddle kept from moving along its band. Any band still running 120 minutes into the search is stopped, and so is any relaxation at 180 minutes.", "Fixed settings of DFT's correction of a hop: it takes up to 10 quasi-Newton steps, which start from the potential's force constants and move no atom over 0.2 Å. They end once the next is predicted to change the energy by under 0.02 eV, or 0.06 after the last that is allowed, and that change is added. A saddle whose first forces reach 0.15 eV/Å (rms) is also tested by a step off it, if any step is left. HSE06 takes its own such steps after the semilocal functional's, from that one's geometry and force constants wherever it has settled the cell."], "caution": "Some of these results are doubtful; see the notes after them.", "values": {"barrier_eV": 0.57, "path_crosses_the_crystal": "along ⟨110⟩, or along a like direction in a separate row", "hops_calculated_in_DFT": [{"between": "form B and form C", "length_Å": 2.41, "saddle_above_the_lowest_form_eV": 0.42}, {"between": "form B and form E", "length_Å": 2.23, "saddle_above_the_lowest_form_eV": 0.45}, {"between": "form C and form C", "length_Å": 2.05, "direction": "along ⟨111⟩", "saddle_above_the_lowest_form_eV": 0.53}, {"between": "form E and form E", "length_Å": 2.04, "saddle_above_the_lowest_form_eV": 0.57}, {"between": "form D and form C", "length_Å": 2.1, "saddle_above_the_lowest_form_eV": 0.61}, {"between": "form B and form F", "length_Å": 2.06, "saddle_above_the_lowest_form_eV": 0.62}, {"between": "form D and form E", "length_Å": 2.09, "saddle_above_the_lowest_form_eV": 0.63}, {"between": "form C and form F", "length_Å": 2.12, "saddle_above_the_lowest_form_eV": 0.78}], "energy_above_the_lowest_form_eV": {"form B": 0.0, "form A": 0.03, "form D": 0.18, "form C": 0.24, "form E": 0.29}, "neighbours_of_the_moving_ion": {"at_the_limiting_saddle": "4 P at 2.17 Å and 2 Be at 2.16 Å", "nearest_other_atom_there": "P at 3.24 Å", "nearest_P_there_had_they_not_moved": "2.07 to 2.11 Å"}, "size_correction_in_the_barrier_eV": 0.01, "by_the_learned_potential_alone": {"barrier_eV": 0.43, "energies_along_the_limiting_hop_without_size_correction_eV": [0.15, 0.26, 0.39, 0.43, 0.39, 0.27, 0.15], "limiting_hop_bows_by_Å": 0.0}}, "structure": {"cell": {"a": 10.041, "b": 10.04, "c": 7.923, "beta": 108.42}, "sites": [["Be", "8f", 0.0835, 0.1864, 0.0765], ["Be", "8f", 0.1703, 0.4394, 0.4269], ["P", "4e", 0, 0.067, 0.25], ["P", "4e", 0, 0.5578, 0.25], ["P", "8f", 0.0807, 0.312, 0.5796], ["P", "8f", 0.1659, 0.064, 0.9158], ["P", "8f", 0.2462, 0.3122, 0.2531]], "relaxed_in": "r²SCAN", "starting_structure": "a calculated one from the Materials Project"}, "ground_state": {"method": "r²SCAN", "program": "dft", "energy_above_hull_meV_per_atom": 0, "magnetic_order": "none"}, "notes_on_the_results": {"notes": ["The supercell has 48 atoms and repeats every 9.4 Å, with the crystal's lattice held. The interstitial is made by adding Be²⁺, against a uniform background charge, so no polaron goes with it. The lattice is r²SCAN's, and HSE06's own could give another barrier. The potential has no notion of charge, so its own energies may be those of another charge.", "As the potential relaxes it, without DFT, the interstitial can rest in several forms. Form A is at (0.00, 0.31, 0.25), with 6 P at 2.45 Å and 4 Be at 2.27 to 2.31 Å. Form B, which is 0.02 eV higher, is at (0.24, 0.57, 0.26), with 6 P at 2.24 to 2.61 Å and 3 Be at 2.22 to 2.53 Å. Form C, which is 0.10 eV higher, is at (0.07, 0.07, 0.57), with 6 P at 2.23 to 2.43 Å and 1 Be at 2.09 Å. Form D, which is 0.12 eV higher, is at (0.00, 0.19, 0.75), with 4 P at 2.19 Å and 2 Be at 2.48 Å. Form E, which is 0.15 eV higher, is at (0.16, 0.70, 0.43), with 6 P at 2.24 to 2.43 Å and 1 Be at 2.10 Å. Form F, which is 0.28 eV higher, is at (0.31, 0.66, 0.07), with 6 P at 2.27 to 2.41 Å and 1 Be at 2.01 Å. Form G, which is 0.30 eV higher, is at (0.10, 0.46, 0.07), with 6 P at 2.29 to 2.36 Å and 1 Be at 2.01 Å.", "For 1 of the other forms, DFT's energy is that of a structure which the potential relaxed and DFT didn't, since DFT's forces on it were already small.", "For comparison, r²SCAN by the DFT code puts the limiting saddle 0.55 eV above the same form of the interstitial, with the same correction for the cell's size, where HSE06 has 0.57.", "On the interstitial and the saddle as r²SCAN had relaxed them, HSE06 found forces of 0.03 and 0.04 eV/Å (rms), so small that the gain from relaxing was only estimated.", "HSE06's barrier was sought only for the easiest path. In the semilocal functional, the easiest path takes 0.55 eV, and joining hops into one network in all three directions takes 0.59 eV, by a calculation that rests partly on structures which only the potential relaxed.", "In the supercell the potential has 0.43 eV for the saddle that limits its own easiest path, and on the same structures, with no atom moved, a second potential, PET-OMat, has 0.47 eV.", "The search follows a limited number of forms and hops, and can miss a lower path. Of 24 candidate hops, 14 were followed to a saddle.", "The remaining notes are on the crystal's structure and ground state.", "At its size, the gap in r²SCAN is typically 20 to 40% too narrow, by our tests, and can be under half the real one."]}, "run_times": {"this_property": ["HSE06 single point, 14 runs: from 11 s to 31 s (both of those: 49 atoms, 1 k-point, charged cell) on 16 vCPUs, summing to 4.5 min.", "r²SCAN single point, 27 runs: from 5 s (24 atoms, 18 k-points) to 11 s (49 atoms, 1 k-point, charged cell) on 4 vCPUs (AMD EPYC), summing to 3.3 min.", "The learned potential PET-MAD, relaxations and nudged elastic bands for an interstitial's hops (49 atoms, at least 14 paths, minima and saddles relaxed again with 289 atoms): 2.9 min on 16 vCPUs (Intel Xeon).", "The learned potential PET-MAD, finite-difference Hessian to precondition DFT's steps, 13 runs (49 atoms): 26 to 33 s each on 4 vCPUs (AMD EPYC), summing to 6.2 min.", "Together these used 2.6 vCPU-hours."]}}